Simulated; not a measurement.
{"formula": "Sr2RhAg2", "space_group": "C2/m", "property": "relaxed structure and formation energy", "method": {"name": "r²SCAN", "program": "dft", "known_error": "On alloys and other crystals with few anions or none in our tests, it missed measured formation enthalpies by 0.05 eV per atom and volumes by 1.5% on average. Its competing phases and elements may have used any of our builds. Put on one zero, their energies agreed within 0.13 meV per atom in nine of ten, but about one magnetic run in fifty ended in another state."}, "notes": ["A learned potential took the relaxation's first steps, and DFT finished it. No distortion of lower symmetry was looked for, except any that an order of spins or orbitals brings, so the crystal may be unstable against one.", "The hull is built from a list of measured and predicted phases of these elements, in the same method. Most of those were relaxed by a learned potential and then loosely by DFT, which in a few left the potential's cell as it was.", "In our tests the cohesive energies of 22 transition metals missed by 0.4 eV per atom on average, and a compound carries its elements' errors in proportion.", "The states at the Fermi level are averaged over about 0.1 eV.", "A label such as Sr1 counts that element's sites, in the structure's order.", "The formation energy is relative to fcc Sr (ferromagnetic in r²SCAN, unlike the real metal; the moments lower that metal by about 8 meV per Sr atom), fcc Rh and fcc Ag.", "Our list of phases has no other structure of this formula, so none was compared."], "structure": {"cell": {"a": 11.202, "b": 4.334, "c": 11.739, "beta": 112.54}, "sites": [["Sr", "4i", 0.0052, 0, 0.1609], ["Sr", "4i", 0.194, 0, 0.6284], ["Rh", "4i", 0.3108, 0, 0.1898], ["Ag", "4i", 0.307, 0, 0.9502], ["Ag", "4i", 0.4725, 0, 0.6069]], "relaxed_in": "r²SCAN", "before_relaxation": {"source": "a calculated one from the Alexandria database", "space_group": "C2/m", "cell": {"a": 11.277, "b": 4.333, "c": 11.873, "beta": 112.25}, "sites": [["Sr", "4i", 0.0054, 0, 0.1615], ["Sr", "4i", 0.1929, 0, 0.628], ["Rh", "4i", 0.3119, 0, 0.191], ["Ag", "4i", 0.3104, 0, 0.9507], ["Ag", "4i", 0.4691, 0, 0.6062]]}}, "values": {"formation_energy_eV_per_atom": -0.204, "energy_above_hull_meV_per_atom": 81, "cohesive_energy_eV_per_atom": 3.16, "band_gap_eV": 0.0, "states_at_fermi_level_per_eV_per_atom": 0.41, "unenhanced_sommerfeld_coefficient_mJ_per_K2_per_mol_of_atoms": 0.98, "density_g_per_cm3": 6.23, "volume_Å3_per_atom": 26.32, "magnetic_order": "none", "dimensions_of_bonding": 3, "is_polar": false, "nearest_neighbours_Å": {"Rh–Ag": 2.67, "Sr–Rh": 3.06}, "neighbours": {"Sr1": "3 Rh (2 at 3.18 and 1 at 3.31 Å), 7 Ag at 3.23 to 3.60 Å and 4 Sr (1 at 3.74, 1 at 3.91 and 2 at 3.97 Å)", "Sr2": "2 Rh at 3.06 Å, 6 Ag (3 at 3.23, 2 at 3.44 and 1 at 3.49 Å) and 3 Sr (1 at 3.91 and 2 at 3.97 Å)", "Rh": "4 Ag (1 at 2.67, 2 at 2.73 and 1 at 2.80 Å) and 5 Sr (2 at 3.06, 2 at 3.18 and 1 at 3.31 Å)", "Ag1": "3 Rh (2 at 2.73 and 1 at 2.80 Å), 2 Ag at 2.97 Å and 6 Sr at 3.23 to 3.60 Å", "Ag2": "1 Rh at 2.67 Å, 1 Ag at 2.80 Å (Rh–Ag–Ag 111°) and 7 Sr (3 at 3.23, 2 at 3.42 and 2 at 3.44 Å)"}, "lowest_mixture_of_other_formulas": [{"formula": "SrAg", "space_group": "Pnma", "share_of_atoms": 0.4, "formation_energy_eV_per_atom": -0.289, "structure_is_from": "the Materials Project"}, {"formula": "SrAg2", "space_group": "Imma", "share_of_atoms": 0.3, "formation_energy_eV_per_atom": -0.287, "structure_is_from": "the Materials Project"}, {"formula": "SrRh2", "space_group": "Fd-3m", "share_of_atoms": 0.3, "formation_energy_eV_per_atom": -0.278, "structure_is_from": "the Materials Project"}], "energy_above_that_mixture_meV_per_atom": 81}, "notes_on_the_results": {"notes": ["No lower state came from starting with parallel or opposed spins."]}, "run_times": {"relaxation_and_ground_state": ["The learned potential PET-MAD, first guess at the structure, which DFT may not use (10 atoms): 12 s on 4 vCPUs (AMD EPYC).", "r²SCAN single point, 4 runs (10 atoms): from 13 s (128 k-points, light settings) to 28 s (192 k-points, light settings) on 4 vCPUs (Intel Xeon), summing to 81 s.", "r²SCAN single point, 9 runs: from 12 s (10 atoms, 128 k-points, spin-polarised, light settings) to 60 s (20 atoms, 96 k-points, spin-polarised, light settings) on 16 vCPUs, summing to 3.9 min.", "r²SCAN relaxation, 2 runs (10 atoms): 18 s (180 k-points, 4 steps) and 28 s (400 k-points, 5 steps) on 16 vCPUs (Intel Xeon).", "r²SCAN single point with band energies (10 atoms, 180 k-points, bands at 253 k-points): 35 s on 16 vCPUs (Intel Xeon).", "Together these used 90 vCPU-minutes."]}}